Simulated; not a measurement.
{"material": "amorphous SiO₂/largely crystalline HfO₂ with an oxide layer of 50% Po and 50% Y, at 3.6×10¹⁴ cations/cm²", "family": "thinner and thicker dipole layers between amorphous silica and largely crystalline hafnia", "design": {"dopant": "Y", "codopant": "Po", "share": 50, "cations": 4}, "added_cations_1e14_per_cm2": {"Po": 1.81, "Y": 1.81}, "method": "Learned potentials made this structure. NEP89 quenched the two films, and PET-MAD relaxed them, and then, with every mass set to 25 u, melted the middle of the stack at 5000 K, held it at 3200 K for 4.5 ps, cooled it to 1400 K in 9 ps and then to 100 K, and relaxed it. r²SCAN at 500 eV (PAW, Γ point, dipole correction) then relaxed it for up to 12 steps, towards 0.12 eV/Å. Atoms tagged 0 stayed where the potentials put them, and those tagged 2 moved as one body. The undoped stacks' and crystalline oxides' values were calculated beforehand in the DFT code, with the same PAW files. A threshold shift is the vacuum step of a blank, which is the same stack with a layer of HfO₂, less this stack's. The blank's layer has as many cations as this one. What HSE06 adds to the blank is taken from a blank with eight. No cell was tested for whether bonds still join the silica to the hafnia.", "check_against_measurements": "At this dose the method failed its check. With La, Al and Y, mean shifts from the blank were 0.165 V off, where predicting no shift gives 0.166, though the three came out in the measured order. From the stack with no layer, which wasn't the check's zero, they were 0.05 V off. The measured values were interpolated or scaled from other doses, and the other elements and quantities are unchecked at this one. No measured shift was compared for Po. Measured with Y alone, in other stacks: −0.14 V for 0.1 nm of its oxide, and −0.22 V for 0.7 nm (Zheng et al., IEEE Transactions on Electron Devices, 2022).", "limits": "There is no silicon channel, gate metal or fixed charge, and the layer was put at the interface by hand. The potentials have no explicit long-range electrostatics. PET-MAD's energies favour large dipoles more than r²SCAN's do, so it probably exaggerates differences between layers. The slab's free faces can set its gap. The melt's height is fixed by an assumed volume for each oxide, which the added thickness mostly repeats.", "note": "This is one small glass. Its step scatters from glass to glass by 0.6 to 1.2 V, depending on the layer, so only the mean of many is a prediction. A state's shares are as the DFT code divides it among the atoms, and another division would give other shares.", "zero_of_the_shifts": "The blank only adds HfO₂ to HfO₂, which should shift nothing, yet its vacuum step lies 0.21 ± 0.05 V from that of the stack with no layer, for an unknown cause. So the zero of these shifts is unsure by about that much, and those from the blank were mostly more negative than the measured ones.", "threshold_shift_of_all_cells_V": {"mean": -0.517, "standard_error": 0.073, "cells": 127, "mean_from_the_stack_with_no_layer": -0.297}, "r2SCAN": {"vacuum_step_hafnia_less_silica_eV": -2.518, "slab_gap_eV": 3.566, "highest_filled_state_shares": {"O": 0.91, "Si": 0.03, "Hf": 0.0, "Y": 0.01, "Po": 0.05}, "lowest_empty_state_shares": {"O": 0.47, "Si": 0.03, "Hf": 0.08, "Y": 0.0, "Po": 0.42}, "threshold_shift_V": 1.163, "largest_force_left_eV_per_angstrom": 0.105, "dopants": {"Po": {"effective_coordination_number": 3.85, "oxygen_bond_angstrom": 2.118, "share_of_its_oxygens_on_Si": 0.67, "share_of_its_oxygens_on_Hf": 0.33}, "Y": {"effective_coordination_number": 5.26, "oxygen_bond_angstrom": 2.281, "share_of_its_oxygens_on_Si": 0.7, "share_of_its_oxygens_on_Hf": 0.4}}, "Si_O_Si_bridges": 40, "oxygens_on_one_Si": 17, "O_O_bonds": 0}, "structure_from_the_learned_potentials": {"cell_angstrom": [10.5, 10.5, 28.0], "elements": "O O O O O O Si Si O Si Si O Si Si O O O Si O O O O O Si O Si O O O O O O Si O O Si Si Si O Si O O O O Si O O O Si O O Si Si Si O Si O O O Si O Si O O O Si O O O Si O O O Hf O Hf O O Hf O O O O O Hf Hf O O O O O O Hf O Hf O O O O Hf O O O O O O Hf Hf Hf Hf O O Hf O O O Hf Hf O O O Hf O O O Hf Hf Hf O Hf O O O Hf Hf O O Hf O O O O O Hf O O O O Y Po Y O Po O O", "tags": "01001011010111000000111110000110010111011001010100001110001000111111111121122112221212221211211211112221111212112222212221212222212112111211211111111111111", "positions_angstrom": [[6.141, 8.973, 7.41], [1.072, 3.954, 12.986], [9.391, 1.949, 9.169], [10.166, 5.298, 6.363], [1.018, 7.939, 10.085], [6.963, 2.756, 8.522], [8.357, 3.197, 9.291], [1.197, 8.149, 13.924], [1.742, 6.793, 5.591], [4.538, 5.877, 12.597], [8.683, 5.002, 6.97], [8.714, 0.578, 11.234], [1.177, 3.584, 14.548], [4.565, 0.056, 15.741], [5.403, 3.307, 6.564], [3.148, 7.397, 7.768], [1.824, 9.548, 8.093], [3.17, 6.574, 6.364], [3.683, 3.306, 8.542], [4.172, 9.455, 9.159], [4.741, 1.706, 10.542], [0.526, 2.055, 14.536], [9.342, 6.747, 10.852], [3.447, 2.582, 9.963], [3.661, 6.593, 16.929], [0.199, 6.823, 6.114], [8.494, 9.266, 6.686], [4.538, 7.1, 5.635], [6.724, 8.22, 5.114], [5.913, 4.152, 10.549], [2.973, 5.591, 12.88], [7.877, 6.436, 6.748], [0.592, 8.653, 8.68], [2.942, 3.668, 11.044], [10.077, 9.801, 9.163], [9.026, 0.433, 9.636], [0.39, 6.92, 11.179], [7.558, 0.812, 12.344], [7.638, 0.006, 8.924], [7.913, 6.631, 11.575], [5.327, 4.452, 12.958], [3.407, 5.007, 6.615], [8.854, 4.558, 8.543], [1.148, 5.525, 10.915], [5.357, 8.448, 6.053], [7.656, 5.235, 12.41], [4.016, 9.436, 6.395], [2.388, 1.302, 9.966], [8.147, 7.855, 5.904], [7.968, 3.675, 6.284], [6.979, 1.038, 6.576], [7.304, 10.127, 7.397], [2.895, 7.821, 16.26], [5.651, 5.649, 9.993], [8.3, 0.72, 13.839], [4.506, 4.257, 7.531], [0.11, 7.644, 7.516], [5.345, 5.358, 8.444], [2.029, 9.295, 13.185], [3.329, 9.028, 7.843], [9.567, 7.525, 5.136], [6.842, 2.643, 6.912], [8.229, 3.408, 10.868], [0.258, 8.946, 15.075], [6.81, 2.365, 12.562], [6.919, 3.891, 11.794], [4.508, 6.228, 10.98], [3.612, 9.224, 15.83], [6.925, 6.608, 10.262], [2.048, 4.67, 11.921], [0.476, 7.272, 12.778], [5.019, 7.225, 13.358], [10.383, 3.537, 22.884], [10.49, 9.216, 17.082], [2.697, 3.795, 15.169], [10.382, 10.227, 21.358], [5.132, 9.109, 21.071], [6.808, 5.112, 19.266], [5.188, 6.471, 18.59], [5.131, 6.387, 20.872], [5.132, 3.857, 21.062], [6.88, 3.538, 22.881], [0.009, 4.245, 15.47], [8.632, 9.112, 21.066], [5.203, 1.233, 18.8], [6.882, 4.976, 21.352], [10.384, 6.343, 22.824], [10.38, 1.094, 22.835], [4.69, 2.907, 17.877], [1.631, 9.107, 21.067], [8.595, 4.725, 17.389], [3.365, 5.421, 19.147], [1.631, 7.635, 22.456], [7.225, 7.268, 18.069], [3.337, 4.354, 17.064], [8.633, 3.862, 21.07], [5.404, 0.057, 14.39], [6.409, 10.216, 12.164], [9.099, 2.19, 16.724], [6.719, 9.059, 17.433], [5.14, 1.136, 20.874], [8.632, 6.389, 20.869], [3.379, 8.783, 22.886], [6.891, 10.364, 19.234], [6.714, 8.541, 15.557], [3.369, 0.398, 19.17], [6.284, 8.715, 13.642], [1.632, 2.388, 22.46], [8.628, 6.163, 18.792], [5.131, 7.636, 22.458], [10.111, 7.512, 18.297], [8.618, 9.988, 17.283], [10.384, 4.974, 21.352], [3.382, 6.34, 22.828], [1.636, 6.384, 20.87], [10.38, 8.784, 22.883], [3.382, 10.221, 21.358], [6.747, 3.736, 17.369], [6.881, 6.344, 22.827], [6.882, 8.785, 22.884], [8.633, 1.142, 20.875], [1.532, 1.185, 18.689], [1.634, 3.855, 21.066], [10.465, 5.136, 19.241], [3.383, 3.534, 22.883], [3.383, 4.973, 21.353], [8.631, 7.639, 22.454], [5.133, 2.39, 22.457], [3.384, 1.092, 22.827], [8.692, 1.043, 18.669], [1.628, 1.135, 20.877], [5.01, 8.368, 18.322], [5.508, 0.235, 17.044], [6.882, 10.227, 21.359], [0.004, 3.819, 17.511], [3.211, 1.294, 12.894], [1.164, 0.307, 16.921], [8.632, 2.389, 22.461], [6.721, 2.901, 15.522], [1.853, 8.214, 17.498], [6.886, 1.095, 22.835], [10.433, 10.31, 19.182], [1.946, 2.943, 17.796], [1.499, 6.554, 18.712], [2.126, 7.262, 14.951], [3.624, 1.346, 15.624], [5.38, 5.1, 17.026], [10.24, 2.355, 18.925], [4.75, 2.392, 13.855], [8.714, 2.563, 14.749], [1.895, 0.435, 14.548], [7.073, 2.3, 18.723], [3.642, 0.026, 11.011], [1.46, 5.312, 17.235], [7.722, 7.823, 12.626]]}, "structure_after_r2SCAN": {"cell_angstrom": [10.5, 10.5, 28.0], "elements": "O O O O O O Si Si O Si Si O Si Si O O O Si O O O O O Si O Si O O O O O O Si O O Si Si Si O Si O O O O Si O O O Si O O Si Si Si O Si O O O Si O Si O O O Si O O O Si O O O Hf O Hf O O Hf O O O O O Hf Hf O O O O O O Hf O Hf O O O O Hf O O O O O O Hf Hf Hf Hf O O Hf O O O Hf Hf O O O Hf O O O Hf Hf Hf O Hf O O O Hf Hf O O Hf O O O O O Hf O O O O Y Po Y O Po O O", "tags": "01001011010111000000111110000110010111011001010100001110001000111111111121122112221212221211211211112221111212112222212221212222212112111211211111111111111", "positions_angstrom": [[6.141, 8.973, 7.41], [1.026, 3.865, 12.856], [9.391, 1.949, 9.169], [10.166, 5.298, 6.363], [0.996, 7.903, 10.072], [6.963, 2.756, 8.522], [8.356, 3.195, 9.284], [1.216, 7.923, 13.824], [1.742, 6.793, 5.591], [4.551, 5.737, 12.578], [8.683, 5.002, 6.97], [8.734, 0.537, 11.216], [1.148, 3.345, 14.371], [4.577, -0.196, 15.606], [5.403, 3.307, 6.564], [3.148, 7.397, 7.768], [1.824, 9.548, 8.093], [3.17, 6.574, 6.364], [3.683, 3.306, 8.542], [4.172, 9.455, 9.159], [4.782, 1.62, 10.489], [0.492, 1.825, 14.276], [9.382, 6.506, 10.775], [3.484, 2.508, 9.927], [3.634, 6.326, 16.85], [0.199, 6.823, 6.114], [8.494, 9.266, 6.686], [4.538, 7.1, 5.635], [6.724, 8.22, 5.114], [5.915, 4.084, 10.533], [2.99, 5.451, 12.867], [7.877, 6.436, 6.748], [0.592, 8.653, 8.68], [3.023, 3.544, 11.075], [10.077, 9.801, 9.163], [9.032, 0.431, 9.615], [0.422, 6.773, 11.077], [7.509, 0.686, 12.253], [7.638, 0.006, 8.924], [7.969, 6.505, 11.537], [5.346, 4.313, 12.936], [3.407, 5.007, 6.615], [8.854, 4.558, 8.543], [1.282, 5.444, 10.779], [5.357, 8.448, 6.053], [7.645, 5.153, 12.422], [4.016, 9.436, 6.395], [2.414, 1.243, 9.926], [8.147, 7.855, 5.904], [7.968, 3.675, 6.284], [6.979, 1.038, 6.576], [7.304, 10.127, 7.397], [2.914, 7.576, 16.156], [5.661, 5.585, 9.991], [8.199, 0.489, 13.764], [4.506, 4.257, 7.531], [0.11, 7.644, 7.516], [5.345, 5.358, 8.444], [2.059, 9.074, 13.108], [3.329, 9.028, 7.843], [9.567, 7.525, 5.136], [6.842, 2.643, 6.912], [8.228, 3.37, 10.867], [0.232, 8.672, 14.952], [6.812, 2.246, 12.521], [6.902, 3.808, 11.793], [4.506, 6.136, 10.978], [3.652, 8.961, 15.738], [6.935, 6.535, 10.268], [2.078, 4.571, 11.855], [0.488, 7.057, 12.686], [5.068, 7.068, 13.336], [10.396, 3.209, 22.708], [10.493, 8.915, 16.942], [2.678, 3.501, 15.003], [10.395, 9.9, 21.182], [5.145, 8.782, 20.895], [6.804, 4.804, 19.09], [5.187, 6.176, 18.423], [5.144, 6.06, 20.696], [5.146, 3.53, 20.886], [6.893, 3.21, 22.705], [-0.003, 3.95, 15.345], [8.645, 8.785, 20.89], [5.219, 0.912, 18.635], [6.895, 4.648, 21.176], [10.397, 6.016, 22.648], [10.393, 0.766, 22.659], [4.701, 2.608, 17.774], [1.644, 8.78, 20.891], [8.598, 4.389, 17.245], [3.368, 5.076, 18.986], [1.644, 7.308, 22.279], [7.223, 6.91, 17.806], [3.331, 4.03, 16.93], [8.646, 3.535, 20.894], [5.354, -0.151, 14.22], [6.371, 10.095, 11.99], [9.14, 1.854, 16.574], [6.753, 8.757, 17.284], [5.153, 0.809, 20.698], [8.645, 6.062, 20.693], [3.392, 8.456, 22.71], [6.915, 10.046, 19.072], [6.736, 8.36, 15.392], [3.385, 0.079, 19.0], [6.323, 8.574, 13.495], [1.645, 2.061, 22.284], [8.635, 5.856, 18.603], [5.144, 7.309, 22.282], [10.114, 7.186, 18.112], [8.634, 9.679, 17.144], [10.397, 4.646, 21.176], [3.396, 6.013, 22.652], [1.649, 6.057, 20.694], [10.393, 8.457, 22.706], [3.395, 9.894, 21.181], [6.72, 3.454, 17.258], [6.894, 6.016, 22.65], [6.895, 8.458, 22.708], [8.646, 0.814, 20.698], [1.551, 0.864, 18.521], [1.647, 3.528, 20.89], [10.474, 4.826, 19.07], [3.396, 3.207, 22.707], [3.396, 4.646, 21.177], [8.644, 7.312, 22.278], [5.146, 2.062, 22.28], [3.398, 0.765, 22.651], [8.708, 0.748, 18.497], [1.641, 0.808, 20.701], [5.048, 8.076, 18.202], [5.563, -0.051, 16.88], [6.895, 9.9, 21.183], [0.011, 3.493, 17.368], [3.175, 1.159, 12.829], [1.156, 0.025, 16.751], [8.645, 2.062, 22.285], [6.723, 2.638, 15.413], [1.86, 7.954, 17.387], [6.899, 0.767, 22.659], [10.457, 9.988, 19.012], [1.956, 2.62, 17.634], [1.519, 6.241, 18.534], [2.132, 7.034, 14.857], [3.635, 1.096, 15.558], [5.34, 4.791, 16.85], [10.272, 2.038, 18.796], [4.705, 2.238, 13.777], [8.684, 2.307, 14.634], [1.889, 0.234, 14.432], [7.085, 1.982, 18.566], [3.671, -0.041, 10.952], [1.468, 4.994, 17.076], [7.836, 7.75, 12.54]]}, "run_times": ["melt and quench of 2 cells with the learned potential PET-MAD, 64 runs (155 atoms): 2,011 to 4,575 s each on 4 vCPUs (AMD EPYC, Intel Xeon).", "r²SCAN relaxation, 128 runs (155 atoms): 317 to 1,698 s each on 16 vCPUs (AMD EPYC, Intel Xeon).", "HSE06 single point, 4 runs (155 atoms): 602 to 861 s each on 16 vCPUs (AMD EPYC)."]}